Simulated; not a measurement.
{"formula": "Ba8In3", "space_group": "Pm-3m", "property": "Bader charges", "method": {"name": "r²SCAN, with Bader's analysis of the density", "program": "our DFT code", "known_error": "In our tests on over 100 crystals, our DFT code's and VASP's mean charges of an element differed by 0.01 e in the median, and by about 0.3 e at most, in perchlorates, where our DFT code's match a calculation with all the electrons."}, "notes": ["A Bader charge is not an oxidation state: in a salt it's usually smaller, and in an alloy it also counts how the atoms share the space.", "Our own script averages the atoms' charges, and gives any maximum of the density on a bond between two like atoms of a non-metal or metalloid to those atoms.", "Electrons between the atoms, as in an electride, count as an atom's unless the density has a maximum there."], "values": {"mean_charges_e": {"Ba": 0.85, "In": -2.28}, "mean_basin_volumes_Å3": {"Ba": 47.9, "In": 73.6}}, "structure": {"cell": {"a": 8.453}, "sites": [["Ba", "8g", 0.2567, 0.2567, 0.2567], ["In", "3c", 0, 0.5, 0.5]], "relaxed_in": "r²SCAN", "starting_structure": "a calculated one from the Alexandria database"}, "ground_state": {"method": "r²SCAN", "program": "our DFT code", "energy_above_hull_meV_per_atom": 87, "magnetic_order": "none"}, "notes_on_the_results": {"notes": ["The remaining notes are on the crystal's structure and ground state.", "Another structure of this formula, one built by analogy with a form of Ca₈In₃, in space group P-1, lies 79 meV per atom below the crystal."]}, "run_times": {"this_property": ["Our DFT code, r²SCAN single point with Bader charges (11 atoms, 256 k-points, spin-polarised): 38 s on 16 vCPUs (Intel Xeon)."]}}